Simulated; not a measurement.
{"conductor": "CoSi (B20)", "space_group": "P2_13 (198)", "shape": "a free-standing (110) film with both faces ending in Si that, as cut, lies 0.58 Å above the next layer, of Co and Si", "atoms_in_the_bare_cut's_repeat": "Co8Si8", "cover_on_the_upper_face": "F", "nominal_thickness_nm_at_r²SCAN's_lattice": 0.62, "series": ["The (110) films of CoSi (B20) with both faces ending in Si that, as cut, lies 0.58 Å above the next layer, of Co and Si, with F on the upper face", "Covers on the 0.62 nm (110) film of CoSi (B20) with both faces ending in Si that, as cut, lies 0.58 Å above the next layer, of Co and Si"], "about": "The ballistic conductance counts the channels that are open along the current, with the atoms at rest. It's the most that this perfect periodic structure could pass, with ideal contacts, and isn't a resistivity: a real line conducts far less once it's longer than a mean free path, and roughness can scatter its surface's states most.", "method": "Plane-wave PAW DFT in VASP, in r²SCAN, PBEsol and RPBE, at 450 eV, with the datasets F, Si and Co, about 13 Å of vacuum and no dipole correction. The structure is r²SCAN's, and in PBEsol and RPBE it's scaled evenly to that method's own bulk volume, without being relaxed again. The self-consistent run, which gives the work function, has a Gaussian smearing of 0.06 eV, and k-points that span 60 Å or more. In its fixed potential we took the bands and their slopes at 763 k-points in r²SCAN, on a mesh that is 2 times as fine near the Fermi level. Our own script then continued each level linearly across its cell of that mesh, found the chemical potential at 300 K, and averaged the number of open channels over the electrons' energies. The bulk's values are calculated likewise, along the same direction. The nominal thickness is that of a layer that holds the conductor's atoms at the bulk's mean volume for an atom. The adsorption energy is over the bare film and half of a molecule of F2, at 0 K and with no zero-point energy, so a negative one binds. 1 fΩ m² is 10⁻¹⁵ Ω m², and one quantum is 77.5 µS.", "structure_found_by": "It's a flat cut through the crystal. It keeps r²SCAN's bulk lattice along its plane, in the shortest repeat. PBEsol relaxed all its atoms, both as cut and from a shaken start with no symmetry. The shaken one ended no lower, to within 6 meV, so r²SCAN then relaxed the other. Longer repeats and other packings weren't searched, so it needn't be the lowest form, and a real film might reconstruct or break up. One F atom in each repeat was then set on the upper face at 6 places in turn, and the whole film was shaken and relaxed in PBEsol. Those ended up to 0.27 eV apart, and r²SCAN relaxed the lowest, in any symmetry that it nearly had and that cost it no energy. It did the same for the next that was over 0.02 eV higher, and this is the lower of the two. Other coverages, other orders and starts beneath the face weren't tried. The cover has one atom in each repeat of the bare film, or 3.7 per nm². It's perfectly ordered, so it changes the bands but scatters nothing. Its atoms lie 4.4 Å apart, in rows that are 6.2 Å apart and run at 0° to [001] and 90° to [1-10]. r²SCAN's relaxation has 0.1 eV of smearing, and k-points that span 40 Å or more. With those it also tried a start with parallel moments and one with mixed signs. The cell is 0.245 eV lower with moments, so it was relaxed again with them, and the other methods start from those. Each method's final run also started from larger moments, whose state is taken, with no further relaxation, if it's over 3 meV lower. Another magnetic order may be lower still. The bare film, with which it's compared, is magnetic.", "tests": "Our sums gave free electrons' exact conductance within 1% in one, two and three dimensions, but they can miscount at a node or a small gap, usually upwards, unless the mesh there is very fine. Several metals' bulk conductances are within about 1% of those that a second code, our DFT code, gave by another method, and CoSi's and CuAl2's within 3%. A finer mesh moved most tested bulks' by at most about 1%. In seven films, of Cu, Ru, Mo, NiAl, MoP, CoSi and NbAs, a cutoff of 600 eV, 5 Å more vacuum, denser k-points or a finer mesh for the bands moved r²SCAN's conductance by at most 1.1%, its excess energy by 0.4% and its work function by 0.03 eV (0.7%). ", "lab_check": "The conductance hasn't been checked against measurements. The work functions missed our check, on 24 clean faces of ten elements, in films of 1.5 nm or more, against Derry, Kern and Worth's recommended values (as arXiv:1902.07811 quotes them). On average r²SCAN's were 0.28 eV (5.9%) off, PBEsol's 0.20 eV (4.2%) and RPBE's 0.41 eV (8.7%), mostly too low, where our mark was 5%. Their changes between faces were 38 to 43% off, against a mark of 35%, though about 89% had the right sign.", "doubts": ["Some of these results are doubtful; see the notes after them."], "results": {"r²SCAN": {"ballistic_conductance_along": {"[001]": {"in_quanta_of_2e2_over_h_per_nm_of_width": 0.818, "per_area_of_the_cross_section_per_fOhm_m2": 0.102, "the_bulk's_per_fOhm_m2": 0.0657, "over_the_bulk's": 1.56, "over_the_bare_film's": 0.464, "quanta_with_the_chemical_potential_shifted_by_eV": {"-0.2": 2.0, "-0.1": 1.44, "+0.1": 0.803, "+0.2": 1.56}, "percent_in_the_up_spin": 98, "conductivity_over_the_bulk's_if_all_states_had_one_lifetime": 2.65}, "[1-10]": {"in_quanta_of_2e2_over_h_per_nm_of_width": 0.822, "per_area_of_the_cross_section_per_fOhm_m2": 0.103, "the_bulk's_per_fOhm_m2": 0.0659, "over_the_bulk's": 1.56, "over_the_bare_film's": 0.636, "quanta_with_the_chemical_potential_shifted_by_eV": {"-0.2": 1.91, "-0.1": 1.47, "+0.1": 0.789, "+0.2": 1.92}, "percent_in_the_up_spin": 99, "conductivity_over_the_bulk's_if_all_states_had_one_lifetime": 2.81}}, "density_of_states_at_the_chemical_potential_per_eV_and_atom_of_the_conductor": 0.0942, "the_bulk's_density_of_states": 0.141, "mean_of_the_two_faces'_work_functions_eV": 5.15, "adsorption_energy_eV_per_atom": -3.92, "moments_in_the_atoms'_spheres_muB": {"least": -0.05, "most": 1.03, "sum": 3.36}}, "PBEsol": {"lengths_scaled_by": 1.0007, "ballistic_conductance_along": {"[001]": {"in_quanta_of_2e2_over_h_per_nm_of_width": 2.72, "per_area_of_the_cross_section_per_fOhm_m2": 0.339, "the_bulk's_per_fOhm_m2": 0.0757, "over_the_bulk's": 4.49, "over_the_bare_film's": 0.706, "quanta_with_the_chemical_potential_shifted_by_eV": {"-0.2": 2.01, "-0.1": 2.27, "+0.1": 3.09, "+0.2": 2.66}, "percent_in_the_up_spin": 58, "conductivity_over_the_bulk's_if_all_states_had_one_lifetime": 4.14}, "[1-10]": {"in_quanta_of_2e2_over_h_per_nm_of_width": 3.03, "per_area_of_the_cross_section_per_fOhm_m2": 0.379, "the_bulk's_per_fOhm_m2": 0.0761, "over_the_bulk's": 4.98, "over_the_bare_film's": 0.962, "quanta_with_the_chemical_potential_shifted_by_eV": {"-0.2": 1.27, "-0.1": 2.34, "+0.1": 3.46, "+0.2": 3.11}, "percent_in_the_up_spin": 64, "conductivity_over_the_bulk's_if_all_states_had_one_lifetime": 5.49}}, "density_of_states_at_the_chemical_potential_per_eV_and_atom_of_the_conductor": 0.626, "the_bulk's_density_of_states": 0.159, "mean_of_the_two_faces'_work_functions_eV": 5.12, "adsorption_energy_eV_per_atom": -3.81, "moments_in_the_atoms'_spheres_muB": {"least": -0.02, "most": 0.37, "sum": 0.73}}, "RPBE": {"lengths_scaled_by": 1.0161, "ballistic_conductance_along": {"[001]": {"in_quanta_of_2e2_over_h_per_nm_of_width": 2.17, "per_area_of_the_cross_section_per_fOhm_m2": 0.267, "the_bulk's_per_fOhm_m2": 0.0754, "over_the_bulk's": 3.54, "over_the_bare_film's": 0.749, "quanta_with_the_chemical_potential_shifted_by_eV": {"-0.2": 2.1, "-0.1": 2.4, "+0.1": 1.94, "+0.2": 2.21}, "percent_in_the_up_spin": 66, "conductivity_over_the_bulk's_if_all_states_had_one_lifetime": 3.38}, "[1-10]": {"in_quanta_of_2e2_over_h_per_nm_of_width": 2.14, "per_area_of_the_cross_section_per_fOhm_m2": 0.264, "the_bulk's_per_fOhm_m2": 0.0755, "over_the_bulk's": 3.49, "over_the_bare_film's": 0.773, "quanta_with_the_chemical_potential_shifted_by_eV": {"-0.2": 2.03, "-0.1": 2.14, "+0.1": 1.91, "+0.2": 2.41}, "percent_in_the_up_spin": 74, "conductivity_over_the_bulk's_if_all_states_had_one_lifetime": 3.85}}, "density_of_states_at_the_chemical_potential_per_eV_and_atom_of_the_conductor": 0.619, "the_bulk's_density_of_states": 0.172, "mean_of_the_two_faces'_work_functions_eV": 5.01, "adsorption_energy_eV_per_atom": -3.58, "moments_in_the_atoms'_spheres_muB": {"least": -0.01, "most": 0.64, "sum": 2.24}}, "PBEsol+SOC": {"no_result": "It's magnetic in PBEsol, and we added spin–orbit coupling only where there are no moments."}}, "agreement_on_the_conductance_per_area": {"[001]": {"range_across_methods_as_percent_of_their_mean": 100, "it_is": "above the bulk's in every method"}, "[1-10]": {"range_across_methods_as_percent_of_their_mean": 111, "it_is": "above the bulk's in every method"}}, "inside_the_film": {"about": "In r²SCAN. The shares of the conductance along [001] weigh each state by its projections on the atoms' spheres, which favour d orbitals.", "layers": 12, "spacings_of_the_top_layers_in_the_bulk_and_here_A": [[0.58, 0.52], [0.647, 0.622], [0.256, 0.22]], "the_cover": {"atoms_per_nm2": 3.7, "height_over_the_conductor's_highest_atom_A": 1.36, "bonds_within_1.25_times_its_shortest_A": {"Si": [1.62]}, "percent_of_the_conductance": 0.6}, "percent_of_the_conductance_by_layer_from_the_top": [["Si", 1.0], ["CoSi", 11.7], ["Co", 21.6], ["Co", 13.0], ["CoSi", 11.8], ["Si", 1.3], ["Si", 1.2], ["CoSi", 9.5], ["Co", 7.8], ["Co", 6.8], ["CoSi", 12.3], ["Si", 1.5]]}, "structure_in_r²SCAN": {"repeat_A": [[4.3833, 0.0, 0.0], [0.0, 6.199, 0.0]], "currents'_directions": {"[001]": [1.0, 0.0, 0.0], "[1-10]": [0.0, 1.0, 0.0]}, "atoms_A": [["Si", 5.951, 4.614, 7.506], ["Si", 5.031, 2.202, 8.05], ["Co", 3.778, 4.064, 8.103], ["Co", 7.204, 1.719, 8.699], ["Co", 5.065, 0.091, 8.889], ["Si", 7.296, 5.743, 9.44], ["Co", 5.954, 3.873, 9.659], ["Si", 3.704, 3.239, 10.2], ["Si", 5.895, 1.655, 10.52], ["Si", 5.061, 5.285, 11.264], ["Co", 3.781, 0.971, 11.078], ["Co", 7.19, 4.752, 11.799], ["Co", 4.973, 3.12, 12.019], ["Si", 7.219, 2.674, 12.689], ["Co", 5.944, 0.826, 12.594], ["Si", 3.529, 0.092, 13.162], ["F", 0.022, 0.144, 14.521]], "their_moments_muB": [-0.03, -0.02, 0.36, 1.03, 0.48, -0.02, 0.14, -0.02, -0.02, -0.01, 0.48, -0.05, 0.28, -0.01, 0.81, -0.03, 0.01]}, "notes_on_the_results": {"doubts": ["It has moments in r²SCAN, unlike the bulk in these runs. r²SCAN tends to overestimate a metal's moments, so they may be too large or spurious.", "The methods differ by over half on the largest moment, which is part of their spread.", "In r²SCAN the conductance changes by over half within 0.1 eV of the chemical potential, so a small error in the levels would move it much."]}, "run_times": ["r²SCAN relaxation of a bulk crystal, in VASP, 2 runs (8 atoms): 38 to 70 s each on 16 vCPUs (AMD EPYC).", "r²SCAN bands of a bulk crystal, in VASP (8 atoms): 986 s on 32 vCPUs (Intel Xeon).", "PBEsol relaxation of a bulk crystal, in VASP, 2 runs (8 atoms): 15 to 37 s each on 16 vCPUs (AMD EPYC).", "PBEsol bands of a bulk crystal, in VASP (8 atoms): 560 s on 32 vCPUs (AMD EPYC).", "RPBE relaxation of a bulk crystal, in VASP, 2 runs (8 atoms): 25 to 71 s each on 16 vCPUs (AMD EPYC).", "RPBE bands of a bulk crystal, in VASP (8 atoms): 476 s on 32 vCPUs (Intel Xeon).", "PBEsol bands with spin–orbit coupling of a bulk crystal, in VASP (8 atoms): 2,521 s on 32 vCPUs (AMD EPYC).", "PBEsol relaxation of a film, in VASP, 10 runs (16 to 17 atoms): 137 to 3,262 s each on 16 vCPUs (AMD EPYC, Intel Xeon).", "r²SCAN relaxation of a film, in VASP, 6 runs (16 to 17 atoms): 503 to 3,311 s each on 16 vCPUs (AMD EPYC, Intel Xeon).", "r²SCAN single point of a film, in VASP, 9 runs (16 to 17 atoms): 932 to 3,384 s each on 16 vCPUs (AMD EPYC, Intel Xeon).", "r²SCAN relaxation of a film, in VASP, which ended unfinished, 6 runs (16 to 17 atoms): 2,053 to 5,597 s each on 16 vCPUs (AMD EPYC, Intel Xeon).", "r²SCAN bands of a film, in VASP, 2 runs (16 to 17 atoms): 21,976 to 22,784 s each on 16 vCPUs (AMD EPYC, Intel Xeon).", "r²SCAN single point of a bulk crystal, in VASP (8 atoms): 328 s on 16 vCPUs (AMD EPYC).", "PBEsol bands of a film, in VASP, 2 runs (16 to 17 atoms): 1,638 to 3,621 s each on 16 vCPUs (AMD EPYC, Intel Xeon).", "PBEsol single point of a film, in VASP, 3 runs (16 to 17 atoms): 517 to 1,414 s each on 16 vCPUs (AMD EPYC, Intel Xeon).", "PBEsol single point of a bulk crystal, in VASP (8 atoms): 201 s on 16 vCPUs (AMD EPYC).", "RPBE bands of a film, in VASP, 2 runs (16 to 17 atoms): 1,566 to 4,123 s each on 16 vCPUs (AMD EPYC).", "RPBE single point of a film, in VASP, 3 runs (16 to 17 atoms): 395 to 1,931 s each on 16 vCPUs (AMD EPYC, Intel Xeon).", "RPBE single point of a bulk crystal, in VASP (8 atoms): 239 s on 16 vCPUs (AMD EPYC).", "PBEsol relaxation of a film, in VASP, which ended unfinished, 4 runs (17 atoms): 2,229 to 3,260 s each on 16 vCPUs (AMD EPYC).", "r²SCAN relaxation of a molecule, in VASP, 2 runs (2 atoms): 22 to 31 s each on 16 vCPUs (AMD EPYC).", "r²SCAN single point of a molecule, in VASP (2 atoms): 42 s on 16 vCPUs (AMD EPYC).", "PBEsol relaxation of a molecule, in VASP, 2 runs (2 atoms): 6 to 47 s each on 16 vCPUs (AMD EPYC).", "PBEsol single point of a molecule, in VASP (2 atoms): 12 s on 16 vCPUs (AMD EPYC).", "RPBE relaxation of a molecule, in VASP, 2 runs (2 atoms): 8 to 17 s each on 16 vCPUs (AMD EPYC).", "RPBE single point of a molecule, in VASP (2 atoms): 12 s on 16 vCPUs (AMD EPYC)."]}